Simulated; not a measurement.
{"formula": "Pt3In", "space_group": "P6_3/mmc", "property": "Bader charges", "method": {"name": "r²SCAN, with Bader's analysis of the density", "program": "our DFT code", "known_error": "In our tests on over 100 crystals, our DFT code's and VASP's mean charges of an element differed by 0.01 e in the median, and by about 0.3 e at most, in perchlorates, where our DFT code's match a calculation with all the electrons."}, "notes": ["A Bader charge is not an oxidation state: in a salt it's usually smaller, and in an alloy it also counts how the atoms share the space.", "Our own script averages the atoms' charges, and gives any maximum of the density on a bond between two like atoms of a non-metal or metalloid to those atoms.", "Electrons between the atoms, as in an electride, count as an atom's unless the density has a maximum there.", "The values leave out spin–orbit coupling."], "values": {"mean_charges_e": {"Pt": -0.38, "In": 1.13}, "mean_basin_volumes_Å3": {"Pt": 17.4, "In": 13.0}}, "structure": {"cell": {"a": 5.703, "c": 4.618}, "sites": [["Pt", "6h", 0.8361, 0.6722, 0.25], ["In", "2c", "1/3", "2/3", 0.25]], "relaxed_in": "r²SCAN", "starting_structure": "a calculated one from the Alexandria database"}, "ground_state": {"method": "r²SCAN", "program": "our DFT code", "energy_above_hull_meV_per_atom": 51, "magnetic_order": "none"}, "notes_on_the_results": {"notes": ["The remaining notes are on the crystal's structure and ground state.", "The crystal lies 51 meV per atom above another structure of this formula, a measured one (COD 9009698) in space group Pm-3m."]}, "run_times": {"this_property": ["Our DFT code, r²SCAN single point with Bader charges (8 atoms, 891 k-points): 18 s on 4 vCPUs (Intel Xeon)."]}}